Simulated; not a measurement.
{"formula": "C12H24Al2F12N24Zn3", "space_group": "R-3", "property": "effective masses", "method": {"name": "r²SCAN+rVV10 without spin–orbit coupling or phonons, as the bare bands' conductivity masses, averaged over each edge's carriers at 300 K", "program": "The DFT code and BoltzTraP2 26.3.1"}, "notes": ["A carrier's mass is the harmonic mean over directions.", "The distance to the next band is the least at one k-point, among the states within 0.1 eV of the edge.", "A density-of-states mass gives the effective density of states at 300 K, and can lie under the conductivity mass where a band isn't parabolic.", "Coordinates of k are in the reciprocal axes of the conventional cell.", "The remaining notes are on the crystal's structure and ground state.", "In a crystal of molecules, the gap in r²SCAN+rVV10 was typically 35 to 45% narrower than by G₀W₀ in our tests."], "values": {"electron_mass_mₑ": 20, "electron_masses_by_direction_mₑ": {"in the ab plane": 21, "along c": 18}, "electron_density_of_states_mass_mₑ": 13, "effective_density_of_conduction_states_at_300_K_per_cm3": 1.2e+21, "conduction_bottom_at": "zone-boundary point k = (0, 0.5, 1)", "distance_to_the_next_conduction_band_eV": 0.0, "hole_mass_mₑ": 11, "hole_masses_by_direction_mₑ": {"in the ab plane": 30, "along c": 5.1}, "hole_density_of_states_mass_mₑ": 11, "effective_density_of_valence_states_at_300_K_per_cm3": 8.7e+20, "valence_top_at": "near k = (0.04, −0.03, 0.81)", "distance_to_the_next_valence_band_eV": 0.02}, "structure": {"cell": {"a": 12.471, "c": 17.267}, "sites": [["Zn", "3a", 0, 0, 0], ["Zn", "6c", 0, 0, 0.2071], ["Al", "6c", 0, 0, 0.3685], ["C", "18f", 0.0527, 0.5053, 0.7189], ["C", "18f", 0.0622, 0.4765, 0.8421], ["N", "18f", 0.0177, 0.5539, 0.2184], ["N", "18f", 0.0306, 0.4324, 0.9146], ["N", "18f", 0.042, 0.1572, 0.1501], ["N", "18f", 0.0662, 0.164, 0.0717], ["H", "18f", 0.0152, 0.4991, 0.6618], ["H", "18f", 0.0399, 0.2325, 0.2866], ["H", "18f", 0.0558, 0.5876, 0.0688], ["H", "18f", 0.0522, 0.8315, 0.552], ["F", "18f", 0.0516, 0.1315, 0.6986], ["F", "18f", 0.0557, 0.138, 0.4237]], "relaxed_in": "r²SCAN+rVV10", "starting_structure": "a measured one from the Crystallography Open Database"}, "ground_state": {"method": "r²SCAN+rVV10", "program": "dft", "energy_above_hull_meV_per_atom": 97, "magnetic_order": "none"}, "notes_on_the_results": {"on_the_method": {"known_error": "We have no test on crystals of molecules or on bands as narrow as its electrons' and holes', whose masses depend strongly on the functional, and whose real carriers often hop as small polarons."}}, "run_times": {"this_property": ["r²SCAN+rVV10 single point with band energies, 6 runs (77 atoms, 3×3×3 k-mesh): from 13 s (bands at 1 k-point) to 2.6 min (bands at 320 k-points) on 16 vCPUs (Intel Xeon), summing to 6.9 min.", "BoltzTraP2, band interpolation and Boltzmann transport (77 atoms, 11 bands, 157 irreducible k-points): 4 s on 4 vCPUs (AMD EPYC).", "Together these used 1.8 vCPU-hours."]}}